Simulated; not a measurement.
{"formula": "C13H11ClO3", "space_group": "P2_1", "property": "electric field gradients and quadrupole couplings", "method": {"name": "r²SCAN+rVV10", "program": "dft", "known_error": "In our tests on 74 crystals, 83 quadrupole couplings of various elements lay typically 10% from the measured ones, and within 25% four times in five, though small ones can be far off."}, "notes": ["The gradients are for atoms at rest. Vzz is the tensor's principal value of largest size. A coupling is the size of eQVzz/h, for the isotope's tabulated quadrupole moment Q (Stone, IAEA, INDC(NDS)-0833, 2021). A site's number counts its element's sites in the structure's order.", "Our tests had no ²H. Where water or a CH₃, NH₃ or NH₄ group turns, a measured coupling is an average, and can be far smaller.", "The remaining notes are on the crystal's structure and ground state.", "In a crystal of molecules, the gap in r²SCAN+rVV10 was typically 35 to 45% narrower than by G₀W₀ in our tests."], "caution": "Some of these results are doubtful; see the notes after them.", "structure": {"cell": {"a": 5.863, "b": 5.088, "c": 18.035, "beta": 94.36}, "sites": [["C", "2a", 0.0014, 0, 0.3207], ["C", "2a", 0.0147, 0.6554, 0.1294], ["C", "2a", 0.0588, 0.3449, 0.2323], ["C", "2a", 0.0878, 0.8566, 0.0852], ["C", "2a", 0.0909, 0.878, 0.3944], ["C", "2a", 0.1463, 0.2095, 0.2928], ["C", "2a", 0.1541, 0.5531, 0.1897], ["C", "2a", 0.2732, 0.1992, 0.4657], ["C", "2a", 0.3066, 0.9577, 0.1009], ["C", "2a", 0.3744, 0.6608, 0.2033], ["C", "2a", 0.3808, 0.2468, 0.3318], ["C", "2a", 0.4164, 0.098, 0.4048], ["C", "2a", 0.45, 0.8611, 0.1593], ["H", "2a", 0.0222, 0.4332, 0.9607], ["H", "2a", 0.0013, 0.6953, 0.4054], ["H", "2a", 0.1135, 0.7863, 0.7879], ["H", "2a", 0.1551, 0.0739, 0.8829], ["H", "2a", 0.2469, 0.4109, 0.4641], ["H", "2a", 0.3463, 0.1404, 0.5209], ["H", "2a", 0.415, 0.4542, 0.3434], ["H", "2a", 0.3809, 0.4424, 0.8285], ["H", "2a", 0.4021, 0.5834, 0.5776], ["H", "2a", 0.491, 0.593, 0.2483], ["H", "2a", 0.5094, 0.1775, 0.2953], ["O", "2a", 0.0566, 0.0679, 0.4508], ["O", "2a", 0.182, 0.4258, 0.7089], ["O", "2a", 0.3273, 0.834, 0.3958], ["Cl", "2a", 0.4047, 0.2105, 0.0473]], "relaxed_in": "r²SCAN+rVV10", "starting_structure": "a measured one from the Crystallography Open Database"}, "values": {"sites": {"C1": {"Vzz_1e21_V_per_m2": 4.77, "asymmetry": 0.17}, "C2": {"Vzz_1e21_V_per_m2": 3.15, "asymmetry": 0.11}, "C3": {"Vzz_1e21_V_per_m2": 3.57, "asymmetry": 0.3}, "C4": {"Vzz_1e21_V_per_m2": 2.58, "asymmetry": 0.26}, "C5": {"Vzz_1e21_V_per_m2": 3.61, "asymmetry": 0.9}, "C6": {"Vzz_1e21_V_per_m2": 1.91, "asymmetry": 0.59}, "C7": {"Vzz_1e21_V_per_m2": 2.52, "asymmetry": 0.27}, "C8": {"Vzz_1e21_V_per_m2": 4.29, "asymmetry": 0.18}, "C9": {"Vzz_1e21_V_per_m2": -3.76, "asymmetry": 0.5}, "C10": {"Vzz_1e21_V_per_m2": 3.26, "asymmetry": 0.12}, "C11": {"Vzz_1e21_V_per_m2": 1.02, "asymmetry": 0.8}, "C12": {"Vzz_1e21_V_per_m2": 4.17, "asymmetry": 0.22}, "C13": {"Vzz_1e21_V_per_m2": 2.75, "asymmetry": 0.26}, "H1": {"Vzz_1e21_V_per_m2": 2.85, "asymmetry": 0.06, "isotope": "2H", "quadrupole_coupling_size_MHz": 0.197, "highest_NQR_line_MHz": 0.151}, "H2": {"Vzz_1e21_V_per_m2": 2.61, "asymmetry": 0.05, "isotope": "2H", "quadrupole_coupling_size_MHz": 0.18, "highest_NQR_line_MHz": 0.138}, "H3": {"Vzz_1e21_V_per_m2": 2.77, "asymmetry": 0.06, "isotope": "2H", "quadrupole_coupling_size_MHz": 0.191, "highest_NQR_line_MHz": 0.147}, "H4": {"Vzz_1e21_V_per_m2": 2.82, "asymmetry": 0.07, "isotope": "2H", "quadrupole_coupling_size_MHz": 0.195, "highest_NQR_line_MHz": 0.149}, "H5": {"Vzz_1e21_V_per_m2": 2.73, "asymmetry": 0.06, "isotope": "2H", "quadrupole_coupling_size_MHz": 0.188, "highest_NQR_line_MHz": 0.144}, "H6": {"Vzz_1e21_V_per_m2": 2.65, "asymmetry": 0.05, "isotope": "2H", "quadrupole_coupling_size_MHz": 0.183, "highest_NQR_line_MHz": 0.14}, "H7": {"Vzz_1e21_V_per_m2": 2.64, "asymmetry": 0.04, "isotope": "2H", "quadrupole_coupling_size_MHz": 0.182, "highest_NQR_line_MHz": 0.139}, "H8": {"Vzz_1e21_V_per_m2": 2.85, "asymmetry": 0.05, "isotope": "2H", "quadrupole_coupling_size_MHz": 0.197, "highest_NQR_line_MHz": 0.151}, "H9": {"Vzz_1e21_V_per_m2": 2.68, "asymmetry": 0.05, "isotope": "2H", "quadrupole_coupling_size_MHz": 0.185, "highest_NQR_line_MHz": 0.141}, "H10": {"Vzz_1e21_V_per_m2": 2.93, "asymmetry": 0.06, "isotope": "2H", "quadrupole_coupling_size_MHz": 0.202, "highest_NQR_line_MHz": 0.155}, "H11": {"Vzz_1e21_V_per_m2": 2.62, "asymmetry": 0.03, "isotope": "2H", "quadrupole_coupling_size_MHz": 0.181, "highest_NQR_line_MHz": 0.137}, "O1": {"Vzz_1e21_V_per_m2": -18.9, "asymmetry": 0.92, "isotope": "17O", "quadrupole_coupling_size_MHz": 11.7, "highest_NQR_line_MHz": 3.13}, "O2": {"Vzz_1e21_V_per_m2": -17.0, "asymmetry": 0.2, "isotope": "17O", "quadrupole_coupling_size_MHz": 10.5, "highest_NQR_line_MHz": 3.14}, "O3": {"Vzz_1e21_V_per_m2": -18.0, "asymmetry": 0.81, "isotope": "17O", "quadrupole_coupling_size_MHz": 11.1, "highest_NQR_line_MHz": 3.03}, "Cl": {"Vzz_1e21_V_per_m2": 34.3, "asymmetry": 0.12, "Vzz_axis": "towards a neighbouring C", "isotope": "35Cl", "quadrupole_coupling_size_MHz": 67.8, "highest_NQR_line_MHz": 34.0}}}, "ground_state": {"method": "r²SCAN+rVV10", "program": "dft", "energy_above_hull_meV_per_atom": 268, "magnetic_order": "none"}, "notes_on_the_results": {"notes": ["Among the atoms of Cl, Vzz lies along 2 different directions.", "By Löwdin's projections, Cl's p orbital along the axis of Vzz holds 1.28 electrons, and the two across it 1.93 each on average. These counts move charge from anions to cations, so they compare only between sites with like neighbours, and to about 0.03 electron. In our tests such counts followed large changes of a gradient, but not always those of about 10%.", "Where the asymmetry is near 1, Vzz's sign and axis say little."]}, "run_times": {"this_property": ["r²SCAN+rVV10 single point with electric field gradients (56 atoms, 84 k-points): 33 s on 16 vCPUs (AMD EPYC).", "r²SCAN+rVV10 single point (56 atoms, 84 k-points): 38 s on 16 vCPUs (AMD EPYC).", "Together these used 19 vCPU-minutes."]}}